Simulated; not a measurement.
{"formula": "Sr3US6", "space_group": "R-3c", "property": "lattice thermal conductivity", "of": {"temperature_K": 300}, "method": {"name": "the phonons' Boltzmann equation with three-phonon, four-phonon and isotope scattering, and wave-like tunnelling between branches, on forces from r²SCAN+rVV10", "program": "The DFT code, phono3py 4.13 and FourPhonon 1.3, with our own scripts for the force constants", "known_error": "In our test of r²SCAN near 300 K on 44 crystals that are bonded in three dimensions, it lay typically 13% above single crystals' measured values and 50% above polycrystals', and one in ten was off by a factor of 2."}, "notes": ["The crystal is taken as perfectly ordered, and any mixing of its elements on one kind of site, as in a solid solution, would usually lower the conductivity, and greatly if their masses differ widely.", "The conductivity is a mean over directions, for the perfect lattice as it is at 0 K, whether or not that survives to this temperature.", "The force constants were fitted to the forces in 70 randomly displaced supercells, with Born charges found by perturbation theory with r²SCAN.", "The strongest bonds set the cubic forces' share, which says little of a loosely held atom.", "The carriers' medians are weighted by the heat that each mode carries, and that of the free path needn't be the product of the other two. These medians follow whichever modes still carry the heat, so more scattering can raise them.", "Branches are counted from the lowest at each wavevector.", "The phonons' mesh has 375 wavevectors, and a listed mode's share of the heat is that of all its equivalent wavevectors together. The modes nearest Γ also stand for the longer waves that the mesh misses, so their shares, and those of the lowest frequencies, depend on the mesh.", "Tunnelling between branches is in the conductivity, and is left out of the shares of the heat and of the medians.", "Wavevectors q are in the reciprocal axes of the conventional cell.", "The vibrations are calculated without spin–orbit coupling, which can shift them with such heavy atoms.", "The remaining notes are on the crystal's structure and ground state.", "With spin–orbit coupling a gap in r²SCAN+rVV10 is usually too narrow, so it needn't be nearer the real one than the gap without."], "caution": "The crystal's structure or ground state is in some doubt; see the notes after the results.", "values": {"conductivity_W_per_m_K": 1.6, "conductivity_by_axis_W_per_m_K": {"a": 1.8, "b": 1.8, "c": 1.4}, "isotopically_pure_conductivity_W_per_m_K": 1.7, "conductivity_in_100_nm_grains_W_per_m_K": 1.3, "conductivity_by_axis_within_one_100_nm_grain_W_per_m_K": {"a": 1.4, "b": 1.4, "c": 1.0}, "frequency_below_which_heat_is_carried_in_100_nm_grains_cm-1": {"50%": 48, "90%": 290}, "percent_of_heat_by_the_lowest_three_branches_in_100_nm_grains": 58, "lattice_thermal_diffusivity_mm2_per_s": 1.1, "isochoric_heat_capacity_MJ_per_m3_K": 1.44, "heat_carriers": {"median_free_path_nm": 20, "median_speed_km_per_s": 2.0, "median_lifetime_ps": 8.1, "percent_of_heat_capacity_that_carries_half_the_heat": 1.0}, "frequency_below_which_heat_is_carried_cm-1": {"50%": 37, "90%": 157}, "percent_of_heat_by_frequency_cm-1": {"0 to 50": 62, "50 to 100": 22, "100 to 150": 5, "150 to 200": 2, "200 to 250": 0, "250 to 300": 2, "300 to 350": 6}, "percent_of_heat_by_branch": {"1": 22, "2": 21, "3": 24, "4": 7, "5": 2, "6": 2, "7 to 60": 22}, "modes_that_carry_the_most_heat": [{"branch": 3, "at": "q = (1/5, 0, 0)", "equivalent_wavevectors": 6, "frequency_cm-1": 29, "speed_km_per_s": 4.3, "lifetime_ps": 15, "percent_of_heat": 4.7}, {"branch": 2, "at": "q = (1/5, 0, 0)", "equivalent_wavevectors": 6, "frequency_cm-1": 15, "speed_km_per_s": 2.2, "lifetime_ps": 46, "percent_of_heat": 4.0}, {"branch": 3, "at": "q = (0, 0, 1/5)", "equivalent_wavevectors": 2, "frequency_cm-1": 16, "speed_km_per_s": 3.2, "lifetime_ps": 87, "percent_of_heat": 3.8}, {"branch": 3, "at": "q = (1/5, 0, 1/5)", "equivalent_wavevectors": 6, "frequency_cm-1": 33, "speed_km_per_s": 3.8, "lifetime_ps": 16, "percent_of_heat": 3.1}, {"branch": 3, "at": "q = (0, 1/5, 1/5)", "equivalent_wavevectors": 6, "frequency_cm-1": 35, "speed_km_per_s": 4.1, "lifetime_ps": 13, "percent_of_heat": 3.0}, {"branch": 1, "at": "q = (0, 1/5, 1/5)", "equivalent_wavevectors": 6, "frequency_cm-1": 16, "speed_km_per_s": 2.0, "lifetime_ps": 42, "percent_of_heat": 2.4}, {"branch": 1, "at": "q = (1/5, 0, 0)", "equivalent_wavevectors": 6, "frequency_cm-1": 15, "speed_km_per_s": 2.3, "lifetime_ps": 24, "percent_of_heat": 2.2}, {"branch": 1, "at": "q = (1/5, 0, 1/5)", "equivalent_wavevectors": 6, "frequency_cm-1": 18, "speed_km_per_s": 2.2, "lifetime_ps": 30, "percent_of_heat": 2.0}], "heat_capacity_weighted_anharmonic_linewidth_percent_of_frequency": 2.4, "cubic_forces_at_classical_thermal_displacements_percent_of_harmonic": 17, "four_phonon_percent_of_heat_carrying_phonons_scattering": 7, "tunnelling_percent_of_conductivity": 14}, "structure": {"cell": {"a": 11.618, "c": 13.832}, "sites": [["Sr", "18e", 0.3712, 0, 0.25], ["U", "6b", 0, 0, 0], ["S", "36f", 0.0297, 0.1929, 0.3954]], "relaxed_in": "r²SCAN+rVV10", "starting_structure": "a calculated one from the Alexandria database"}, "ground_state": {"method": "r²SCAN+rVV10", "program": "dft", "energy_above_hull_meV_per_atom": 44, "magnetic_order": "none"}, "notes_on_the_results": {"notes": ["The conductivity would be 7% higher without four-phonon scattering, and unchanged in the relaxation-time approximation.", "Our own correction for the longest sound waves, which phono3py's mesh samples poorly, gives 11% of the conductivity.", "The grains' walls are taken to scatter every phonon. The conductivity in grains includes 0.23 W/(m K) of tunnelling, which was calculated again with the walls' scattering added to the modes' widths. The values by axis within one grain include tunnelling.", "Tunnelling isn't calculated again for the mean values without four-phonon scattering and with one isotope of each element, but is held at 0.23 W/(m K).", "By the fitted force constants, the lowest optical mode at Γ is 57 cm⁻¹, with 60% of its kinetic energy on U, 22% on Sr and 18% on S; and the lowest mode of the waves that double the cell, at q = (1/2, 0, 1/2), is 41 cm⁻¹, with 37% of its kinetic energy on Sr, 37% on U and 25% on S. A mode can be low because its atoms are heavy, so these shares needn't show which atom is held most loosely.", "A separate calculation of its harmonic spectrum, by frozen waves, found no imaginary mode at its own wavevectors.", "The remaining notes are on the crystal's structure and ground state.", "At its size, the gap in r²SCAN+rVV10 is typically 20 to 40% too narrow, by our tests, and can be under half the real one."]}, "run_times": {"this_property": ["Drawing of randomly displaced supercells: 2 s on 4 vCPUs (Intel Xeon).", "r²SCAN+rVV10 single point, 74 runs: from 7 s (60 atoms, 4 k-points) to 96 s (100 atoms, 2×2×2 k-mesh) on 16 vCPUs, summing to 38 min.", "r²SCAN DFPT permittivity and Born charges with their ground state (20 atoms, 54 k-points, 96-point k-mesh for the field's response in a reduced basis): 4.6 min on 16 vCPUs (Intel Xeon).", "phono3py and FourPhonon, phonon Boltzmann transport with three-phonon scattering and randomly sampled four-phonon processes, after a fit of force constants to given forces (20 atoms, 375 three-phonon q-points): 4.3 min on 16 vCPUs (AMD EPYC).", "Together these used 12 vCPU-hours."]}}